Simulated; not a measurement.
{"film": "Ni", "face": "Ni(111)", "precursor": "Ni(Me-amd)2", "co_reactants": ["NH3"], "abbreviations": {"HMe-amd": "N,N'-dimethylacetamidine, C4H10N2", "Me-amd": "N,N'-dimethylacetamidinate, C4H9N2"}, "about": "A calculated cycle of thermal atomic layer deposition (ALD), in growth on one face of the film itself, so it says nothing of nucleation on another material. Its values are calculated, and use a measurement only where they say so. The precursor and the process may never have been tried, and volatility wasn't calculated. * marks an adsorbed species, (g) a gas and (s) a solid. Formulas show which atoms are joined, and no multiple bonds.", "caveat": "In rev-vdW-DF2's tests of this slab with Cl, CO and an adatom, a finer k-mesh than the energies' moved an energy of adsorption by up to 0.01 eV (0.8%), a wider cell (where the site was the same) by 0.007 eV (0.4%), and more held layers by 0.01 eV (0.6%), where the percentages are of those energies' mean size. r²SCAN+rVV10 makes the clean slab a stronger magnet than rev-vdW-DF2 does (0.81 μB an atom against 0.65), and can stand apart on it: counted from CH₄ and H₂, it puts a C atom 0.48 eV higher, against at most 0.13 on the pure metals without spin.", "series": ["Thermal ALD on Ni(111) with NH3, in which the metal's precursor changes", "Thermal ALD on Ni(111) from Ni(Me-amd)2, in which the co-reactant changes", "Thermal ALD from Ni(Me-amd)2 and NH3, in which the film or its face changes"], "conditions": "Ni(Me-amd)2 at 10 Pa for 2 s, then NH3 at 100 Pa for 10 s, each followed by 5 s in vacuum.", "method": {"slab": "The slab was cut from the crystal at rev-vdW-DF2's lattice (a = 3.497 Å), and is 6.1 Å thick, with its lowest 50% of atoms held. It's a magnet in rev-vdW-DF2, with up to 0.7 μB on an atom, and the learned potentials that proposed its structures take no spin.", "dft": "Plane-wave PAW DFT in our DFT code. Each adsorbed fragment and each step was calculated alone on a slab about 11 to 14 Å wide. Learned potentials proposed poses and paths, and rev-vdW-DF2 gave the structures and the adsorbates' harmonic vibrations. r²SCAN+rVV10, optB88-vdW and RPBE are single points on those. optB88-vdW is close kin to rev-vdW-DF2, so their agreement shows little. RPBE has no dispersion, and can leave a molecule unbound on those structures, which acts as a false barrier to its landing, so its kinetics means little for bulky precursors.", "network": "The steps were listed by rule: the loss of each ligand, the scissions of small fragments, chosen transfers of H and of ligands, and the ways to volatile products. A step outside that list may be faster. A metal complex or silane that any of our cycles doses is taken only in the pose in which it lands, even where a step makes it on the face. Some have a form that is lower by 0.2 to about 2 eV, so such a step can be far too slow. A larger ligand breaks down only by the one or two routes that a rough search with the learned potential PET-MAD found easiest, and takes H in one order. That choice matters: for one Ru precursor, adding other cycles' carbon fragments cut the growth 7 to 600 times, and the precursor's own deposition thousands of times.", "rates": "Harmonic transition-state theory, on the adsorbates' own modes less a saddle's lowest, with those under 50 cm⁻¹ raised to that, and ideal gases with their full entropy. There's no tunnelling, and equivalent paths count once. Diffusion and a molecule's landing in its adsorbed state are assumed to have no barrier. An atom joins or leaves a solid, with no barrier, as a bare adatom. On a flat face a lone one usually lies well above the solid, so the last ligand may leave more easily at a real step or island. A metal atom can also do so with one of the face's O, as at a kink, and in a further run with one halogen. Either can give etching, which may or may not be real. Where DFT's layers of a compound film's own elements, or of Al or Zn, gather into islands, atoms also pass straight between those and the solids, which can speed etching as well as growth, though a step's values are a lone adatom's. Other atoms first have to leave theirs.", "simulation": "Our own mean-field rate equations, with 15 sites a nm² and nothing fitted to measurements, ran from the clean face for up to 100 cycles. Residues can go on building up for thousands, so even a growth that isn't marked as still changing may later fall, or stop. By-products never return, one with a metal, Si or B but no C or H leaves no faster than its vapour pressure in that functional allows (where it isn't also a reactant, and the calculated solids and 100 Pa of O2 can make it up; RPBE's is often many powers of ten above the others', and can give false etching), and the face keeps its structure. In a cycle, residues stay on top and block the face, and a solid that their chemical potentials favour is only noted. The precursor was also run by itself, on the steps that all its cycles on this face share, and once more with its metal's carbides, nitrides, oxides and phosphides free to grow and one atomic layer of the film within reach. Any carbon of its own can also become graphite, with no barrier, in a third such run, and in no other. In those three its own O, and its N except on a nitride, are crowded as its other fragments are. No other solid has a surface of its own, so the model can miss the growth of an oxide that ends a real window. The cycles ended sooner only where they repeated exactly, or were very slow to integrate. Any others are marked as still changing if their deposit varied by over 5% plus 0.005 atoms a nm² in the last 30, unless they swing. A swing's mean can depend on the time steps. Bare foreign adatoms that are under 1e-20 a site name no solid, unless the face also holds islands of them, or bare carbon chains.", "crowding": "A fragment's binding weakens as in DFT's layers of it, or of one with the same two or more atoms other than H, and steeply beyond the densest, which a small cell can make too sharp for a large ligand. Any other, and NH3, is raised by the layer's spreading pressure times its van der Waals footprint, and if it's volatile by at most its binding. Any attraction in DFT's layers is left out, unless single atoms gather into islands. A gas with a calculated vapour pressure counts as volatile above 1e-4 Pa, a sharp switch that can itself start or stop the growth. Only this cycle's own layers lend their curves, so another cycle on this face may crowd the same fragment differently. A molecule that may lie on top of the layer takes almost no room, so one that evaporates slowly can pile up past a layer. A metal complex's saddle is raised as its reactants are, and any other by the mean of its two sides. There are no hydrogen bonds between unlike species, so NH3 and H2O are hindered too much. In 5678 of our rev-vdW-DF2 calculations of a fragment or a saddle in a layer of another, made after this rule was chosen, the mean rise was 0.52 eV, and 0.80 eV by this rule, whose mean error was 0.50 eV (77% of the rises' mean size). 40% of those layers were of O, CO, Cl or F, and 75% on pure metals. A full layer can jam, since a step's products need their whole size in it, which can give a false lack of growth. Growth can be very sensitive to those sizes: making one residue 7% smaller cut one cycle's a hundredfold, and giving fragments that differ only in H their own sizes, in place of one, moved some onsets by over 200 K, in several functionals alike. The model also assumes that H crowds only H, that bare metal atoms crowd only each other, that a co-reactant's own O, N, halogen, Si, B, Al or Zn species crowd only each other (but for O beside a halide or oxide precursor), and that all the rest crowd each other. In DFT's layers those groups do crowd each other. The assumption stands in for a real layer's defects and for reactions on top of it, so the groups' amounts can add up to more than a real face holds. One further run has a single group. Where a layer was calculated in two cells, and its lone fragment binds more strongly in the wider one than in the narrower, that gain is left out, as is any smaller repulsion."}, "checks_against_measurements": ["This model missed our pass mark against published processes (70% of each outcome right, and temperatures within 50 K, better than guessing their median and 75% in order). So did an earlier version, whose cases guided its changes. It ran at its own doses, on flat faces, and is fitted to no case, but wasn't built blind to any. Growth counted, self-limited or not, at any temperature that the paper tried, unless one foreign solid stayed favoured. The figures are rev-vdW-DF2's. Its new cases are too few for a pass. Of 6 processes that grew the metal, it grew it in 3, but all of those are just old cases with one more dose. In 6 that grew an oxide or a nitride, it grew no metal, but nothing else either. For 7 precursors, its temperatures of decomposition were a mean 219 K from the published ones (42% of the absolute temperature; +162 K with its sign), or 120 K (23%; +40 K) if their carbon can become graphite, against 85 K for guessing their median. Many of the published ones are only upper bounds, and one is disputed. On the old cases, which are no test of the changes, it grew the metal in 19 of the 24 that did (RPBE in 4, and rev-vdW-DF2 in 2 if every adsorbate crowds every other), and wrongly in 3 of the 11 that didn't. It was off by 78 K (16%; +58 K) in 18 lowest reported temperatures of growth, against 47 K for guessing, and by 267 K (50%; +255 K) in 8 of decomposition, or 126 K (24%; +37 K) with graphite, against 86 K. Temperatures outside 50 to 650 °C count as those ends, and without graphite 9 of the 15 precursors didn't decompose below 650 °C. Most of the processes that grew the metal burn the ligands of Ru, Rh or Ir, and none confirms the model's growth from a chloride, or of a silicide or an aluminide.", "The model also missed our pass mark on published processes for Co, Cu, Ni, Pt, W and four nitrides, with no silicide or aluminide among them. They were listed beforehand, but the model was then changed after runs on closely related cycles, and a few weren't calculated. In rev-vdW-DF2 it grew the metal in 13 of 15 that did (7 if every adsorbate crowds every other, and 4 in RPBE), though two of those were only a Cu precursor's own decomposition. The count stayed at 13 until more of nitrogen's steps were added, which made it 14, but that came after these results had been seen, so the gain is no test. It grew the metal in just 2 of 12 more that had been set aside as poorer tests. It grew a conducting nitride in 2 of 10 that did, and only from 450 °C. Of 28 that gave an oxide, another nitride or nothing, it wrongly grew the conductor in 11 (4 with that crowding), and nothing in 14. With O₂ or O₃ as the only co-reactant, all 12 processes of Co, Cu, Ni and W really gave oxides, but it gave the metal in 7. It was off by a mean 122 K (23% of the absolute temperature; +89 K with its sign) in 11 lowest reported temperatures of growth, most of all on the nitrides, against 79 K for guessing their median. In 11 temperatures of decomposition, many only bounds and none on Cu or Ni, it was off by 264 K (51%; +264 K), or 135 K (26%; +84 K) with graphite, against 66 K. Those figures count as 650 °C the 2 that didn't grow below that, and the 7 that didn't decompose (1 with graphite).", "Against the tabulated enthalpies of 26 whole reactions of 12 precursors (halides, carbonyls and RuO₄), for each molecule of precursor, the mean absolute error was 1.57 eV (47% of the mean size) in rev-vdW-DF2, 1.59 (47%) in r²SCAN+rVV10, 1.94 (57%) in optB88-vdW and 1.76 (52%) in RPBE. Every one was too far uphill in every method, so the methods' spread doesn't show this error. VASP repeated three of them in all but RPBE, and was a further 0.05 to 0.36 eV uphill (2% to 13% of the error). In rev-vdW-DF2, 93 differences between them of over 0.3 eV (5.1 on average) were 15% off, and 95% had the right sign. So rev-vdW-DF2 missed our pass mark (0.5 eV and 15%). For 3 that burn two precursors' ligands, the mean absolute error was 5.53 eV (8.9% of the mean size) in rev-vdW-DF2, 4.46 (7.1%) in r²SCAN+rVV10, 5.67 (9.1%) in optB88-vdW and 4.88 (7.8%) in RPBE. So rev-vdW-DF2 missed our pass mark (the same).", "Against 15 barriers of small molecules on Ru, Rh, Ir and NiAl, derived from measurements (three are those of functionals that match molecular beams, one of them RPBE), the mean absolute error was 0.41 eV (46% of the mean size) in rev-vdW-DF2, 0.50 (55%) in r²SCAN+rVV10, 0.35 (39%) in optB88-vdW and 0.16 (18%) in RPBE. On average rev-vdW-DF2 put the 7 from the gas 0.56 eV (77%) too low, the 5 splittings on the surface 0.29 eV (31%) too low and the 3 recombinations 0.28 eV (22%) too high. In rev-vdW-DF2, 29 differences between them of over 0.2 eV (0.87 on average) were 58% off, and 86% had the right sign. So rev-vdW-DF2 missed our pass mark (0.2 eV and 25%, with differences under 50% off and 85% right in sign). RPBE met it. Trends between faces are barely tested. No measured case had a halogen, a precursor or a large ligand, or was on Mo or a silicide.", "Against 9 binding energies of H, O and small molecules on Ru, Rh and Ir, derived from measurements, the mean absolute error was 0.33 eV (29% of the mean size) in rev-vdW-DF2, 0.49 (43%) in r²SCAN+rVV10, 0.33 (29%) in optB88-vdW and 0.29 (25%) in RPBE. In rev-vdW-DF2, all of them were too strong. RPBE's error is mostly that of NH₃ and two alkanes, which it binds too weakly or not at all. In rev-vdW-DF2, 7 differences between them of over 0.2 eV (0.61 on average) were 25% off, and 100% had the right sign. So rev-vdW-DF2 missed our pass mark (0.2 eV and 25%, with differences under 50% off and 85% right in sign). Trends between faces are barely tested. No measured case had a halogen, a precursor or a large ligand, or was on Mo or a compound."], "this_network": {"fragments": 68, "steps": {"with a saddle": 108}, "layers": 12}, "how_steps_are_given": "Each functional's list is the reaction energy and the barrier (electronic, in eV), and log10 of the rate constant per second at 200, 300 and 400 °C. All are for the bare face, and count from reactants that lie apart, so crowding changes them. A rate is the constant times each reactant's coverage, and a landing's is for one site at its dose's pressure. The bonds and the prefactor are rev-vdW-DF2's, and the prefactor goes with the electronic barrier at 300 °C. The lists of fastest steps rank only scissions, chosen transfers and desorption, and not additions or most other reverse steps, which may be faster.", "cycle": {"simulation": "rev-vdW-DF2's at 375 °C", "outcome": "self-limited growth", "its last cycle's balance for each Ni atom, to two figures, without traces but with side reactions, which an endless supply of gas can make huge": "Ni(Me-amd)2(g) + 63 NH3(g) → Ni(s) + 8 HCN(g) + 99 H2(g) + 29 N2(g)", "route": "One closed route along that cycle's net flows, for one unit of Ni. Others run beside it, so its net reaction needn't be the balance.", "net": {"reaction": "Ni(Me-amd)2(g) + 4 NH3(g) → Ni(s) + 8 HCN(g) + 11 H2(g)", "electronic energy, and free energy at 200, 300 and 400 °C with each gas at 1 bar, in eV": {"rev-vdW-DF2": [15.25, 3.47, 1.58, -0.32], "r²SCAN+rVV10": [16.99, 5.21, 3.33, 1.42], "optB88-vdW": [14.57, 2.78, 0.9, -1.0], "RPBE": [13.51, 1.73, -0.15, -2.06]}, "agreement": "The functionals disagree on the sign at 300 °C, where they differ by up to 3.48 eV, or 234% of its mean size.", "by_other_methods": {"about": "Enthalpy at 298 K, partly from measurement. The gases and the solid's free atoms are in each method, in Gaussians, with rev-vdW-DF2's vibrations. The atoms condense by their elements' measured enthalpies of sublimation (CRC Handbook, 2000), and a compound forms from its elements in rev-vdW-DF2. It has no spin–orbit coupling, whose lowering of a heavy atom would put deposition further downhill. No rate or simulation uses it. Against the tabulated enthalpies of 12 reductions of gaseous halides and oxides by H₂, the mean absolute error was 0.46 eV (20% of the mean size) in ωB97M-V, 0.55 (23%) in ωB97M(2) and 0.35 (15%) in CCSD(T). So ωB97M-V missed our pass mark (0.5 eV and 15%). On the 26 reactions by which the slabs' methods were checked, the mean absolute error was 0.72 eV (21% of the mean size) in ωB97M-V, 0.85 (25%) in ωB97M(2) and 0.32 (9.4%) in CCSD(T). On the 3 that burn ligands, the mean absolute error was 1.68 eV (2.7% of the mean size) in ωB97M-V, 1.68 (2.7%) in ωB97M(2) and 0.32 (2.1%) in CCSD(T) (on the 1 that gave a value). No scored case had Rh or Ir. The double hybrid ωB97M(2) can break down on Ni and Co complexes: it gives 4.0 eV for Ni(CO)4 → Ni + 4 CO, over twice CCSD(T)'s 1.9. No scored case had Co.", "enthalpy_at_25_°C_eV": {"CCSD(T)": 11.56, "ωB97M-V": 12.16, "ωB97M(2)": 12.39}}}, "doses": [{"dose": "Ni(Me-amd)2", "sum": "Ni(Me-amd)2(g) → Ni(s) + 4 HCN(g) + 7 H2(g) + 2 C2*", "steps": [{"step": "Ni(Me-amd)2(g) → Ni(Me-amd)2*", "rev-vdW-DF2": [-3.37, 0.0, 3.7, 3.7, 3.7], "r²SCAN+rVV10": [-3.81, 0.0, 3.7, 3.7, 3.7], "optB88-vdW": [-3.37, 0.0, 3.7, 3.7, 3.7], "RPBE": [0.29, 0.29, -11.0, -10.4, -9.9]}, {"step": "Ni(Me-amd)2* → Ni(CH3NC(CH3)NCH2)(Me-amd)* + H*", "rev-vdW-DF2": [-0.22, 0.6, 8.1, 9.0, 9.6], "r²SCAN+rVV10": [-0.15, 0.65, 7.5, 8.5, 9.2], "optB88-vdW": [-0.14, 0.7, 7.0, 8.1, 8.9], "RPBE": [-0.05, 0.75, 6.5, 7.7, 8.5], "bonds_at_the_saddle": "C–H 1.52 Å", "log10_prefactor": 14.3}, {"step": "Ni(CH3NC(CH3)NCH2)(Me-amd)* → Ni(Me-amd)* + CH3NC(CH3)NCH2*", "note": "Its top is the highest of several saddles.", "rev-vdW-DF2": [0.31, 0.99, 4.6, 6.4, 7.7], "r²SCAN+rVV10": [0.08, 0.76, 7.0, 8.5, 9.5], "optB88-vdW": [0.18, 0.97, 4.9, 6.7, 7.9], "RPBE": [-0.65, 0.55, 9.3, 10.3, 11.1], "bonds_at_the_saddle": "Ni–N 2.63 Å", "log10_prefactor": 15.2}, {"step": "Ni(Me-amd)* → Ni* + Me-amd*", "rev-vdW-DF2": [0.19, 0.41, 8.8, 9.5, 10.0], "r²SCAN+rVV10": [0.18, 0.51, 7.7, 8.6, 9.3], "optB88-vdW": [0.21, 0.4, 8.9, 9.6, 10.1], "RPBE": [0.19, 0.33, 9.6, 10.2, 10.6], "bonds_at_the_saddle": "Ni–N 3.47 Å", "log10_prefactor": 13.1}, {"step": "Me-amd* → CH3NC(CH3)NCH2* + H*", "rev-vdW-DF2": [-0.19, 0.55, 8.7, 9.5, 10.1], "r²SCAN+rVV10": [-0.1, 0.64, 7.8, 8.7, 9.4], "optB88-vdW": [-0.12, 0.65, 7.6, 8.6, 9.3], "RPBE": [-0.04, 0.69, 7.3, 8.3, 9.1], "bonds_at_the_saddle": "C–H 1.52 Å", "log10_prefactor": 14.4}, {"step": "CH3NC(CH3)NCH2* → CH3NC(CH3)NCH* + H*", "times": "2", "rev-vdW-DF2": [-0.09, 0.57, 8.6, 9.4, 10.0], "r²SCAN+rVV10": [-0.03, 0.6, 8.2, 9.1, 9.8], "optB88-vdW": [0.01, 0.68, 7.4, 8.5, 9.2], "RPBE": [0.04, 0.68, 7.4, 8.5, 9.2], "bonds_at_the_saddle": "C–H 1.62 Å", "log10_prefactor": 14.4}, {"step": "CH3NC(CH3)NCH* → CH3NC(CH3)NC* + H*", "times": "2", "rev-vdW-DF2": [-0.38, 0.49, 9.2, 9.9, 10.4], "r²SCAN+rVV10": [-0.22, 0.64, 7.6, 8.6, 9.3], "optB88-vdW": [-0.38, 0.5, 9.0, 9.8, 10.3], "RPBE": [-0.53, 0.31, 11.1, 11.5, 11.7], "bonds_at_the_saddle": "C–H 1.45 Å", "log10_prefactor": 14.2}, {"step": "CH3NC(CH3)NC* → CH2NC(CH3)NC* + H*", "times": "2", "rev-vdW-DF2": [0.06, 0.78, 5.8, 6.9, 7.8], "r²SCAN+rVV10": [0.16, 0.83, 5.2, 6.5, 7.4], "optB88-vdW": [0.13, 0.89, 4.6, 6.0, 6.9], "RPBE": [0.33, 1.03, 3.2, 4.8, 5.9], "bonds_at_the_saddle": "C–H 1.54 Å", "log10_prefactor": 13.8}, {"step": "CH2NC(CH3)NC* → CHNC(CH3)NC* + H*", "times": "2", "rev-vdW-DF2": [-0.18, 0.5, 9.0, 9.7, 10.2], "r²SCAN+rVV10": [-0.24, 0.44, 9.7, 10.3, 10.7], "optB88-vdW": [-0.07, 0.62, 7.7, 8.7, 9.4], "RPBE": [-0.06, 0.67, 7.2, 8.3, 9.0], "bonds_at_the_saddle": "C–H 1.64 Å", "log10_prefactor": 14.1}, {"step": "CHNC(CH3)NC* → CNC(CH3)NC* + H*", "times": "2", "rev-vdW-DF2": [-0.72, 0.18, 13.0, 13.1, 13.1], "r²SCAN+rVV10": [-0.7, 0.17, 13.0, 13.1, 13.1], "optB88-vdW": [-0.7, 0.22, 12.5, 12.8, 12.9], "RPBE": [-0.85, 0.03, 13.0, 13.1, 13.1], "bonds_at_the_saddle": "C–H 1.44 Å", "log10_prefactor": 14.6}, {"step": "CNC(CH3)NC* → CNC(CH2)NC* + H*", "times": "2", "rev-vdW-DF2": [0.64, 1.73, -4.0, -1.2, 0.9], "r²SCAN+rVV10": [0.63, 1.79, -4.7, -1.7, 0.4], "optB88-vdW": [0.65, 1.74, -4.2, -1.3, 0.8], "RPBE": [0.76, 2.08, -7.8, -4.3, -1.8], "bonds_at_the_saddle": "C–H 1.83 Å", "log10_prefactor": 14.0}, {"step": "CNC(CH2)NC* → CH2CNC* + CN*", "times": "2", "rev-vdW-DF2": [0.76, 1.44, -1.5, 1.1, 2.8], "r²SCAN+rVV10": [0.4, 1.38, -0.8, 1.6, 3.3], "optB88-vdW": [0.84, 1.5, -2.1, 0.6, 2.4], "RPBE": [1.3, 1.95, -6.9, -3.4, -0.9], "bonds_at_the_saddle": "C–N 1.92 Å", "log10_prefactor": 13.8}, {"step": "CH2CNC* → CH2C* + CN*", "times": "2", "rev-vdW-DF2": [-0.59, 0.42, 9.3, 10.0, 10.6], "r²SCAN+rVV10": [-0.79, 0.41, 9.4, 10.2, 10.7], "optB88-vdW": [-0.61, 0.4, 9.5, 10.2, 10.7], "RPBE": [-0.59, 0.4, 9.5, 10.3, 10.8], "bonds_at_the_saddle": "N–C 1.84 Å", "log10_prefactor": 13.7}, {"step": "CH2C* → CHC* + H*", "times": "2", "rev-vdW-DF2": [-0.03, 0.84, 5.4, 6.7, 7.6], "r²SCAN+rVV10": [-0.11, 0.75, 6.3, 7.5, 8.3], "optB88-vdW": [0.08, 0.96, 4.1, 5.6, 6.7], "RPBE": [0.16, 1.01, 3.6, 5.2, 6.4], "bonds_at_the_saddle": "C–H 1.34 Å", "log10_prefactor": 14.1}, {"step": "CHC* → C2* + H*", "times": "2", "rev-vdW-DF2": [0.51, 1.3, 1.0, 3.1, 4.7], "r²SCAN+rVV10": [0.42, 1.28, 1.2, 3.3, 4.8], "optB88-vdW": [0.53, 1.35, 0.4, 2.6, 4.2], "RPBE": [0.57, 1.35, 0.4, 2.7, 4.3], "bonds_at_the_saddle": "C–H 1.46 Å", "log10_prefactor": 14.5}, {"step": "CN* + H* → HCN*", "times": "4", "rev-vdW-DF2": [-0.07, 1.0, 3.3, 5.2, 6.5], "r²SCAN+rVV10": [0.06, 1.1, 2.3, 4.3, 5.7], "optB88-vdW": [-0.07, 1.02, 3.1, 5.0, 6.3], "RPBE": [-0.09, 1.0, 3.3, 5.2, 6.5], "bonds_at_the_saddle": "C–H 1.66 Å", "log10_prefactor": 13.9}, {"step": "HCN* → HCN(g)", "times": "4", "rev-vdW-DF2": [1.7, 1.7, -0.9, 2.2, 4.3], "r²SCAN+rVV10": [1.92, 1.92, -3.2, 0.3, 2.7], "optB88-vdW": [1.55, 1.55, 0.7, 3.5, 5.4], "RPBE": [0.83, 0.83, 8.3, 9.8, 10.8], "log10_prefactor": 17.1}, {"step": "2 H* → H2*, with no saddle by assumption", "times": "7", "note": "Many starts of H2* fell apart as they relaxed on the learned potential PET-MAD, so the simulation lets it split and rejoin with no saddle, beside any path that has one. DFT didn't test that.", "reaction_energy_eV": {"rev-vdW-DF2": 0.82, "r²SCAN+rVV10": 0.85, "optB88-vdW": 0.79, "RPBE": 0.76}}, {"step": "H2* → H2(g)", "times": "7", "rev-vdW-DF2": [0.26, 0.26, 11.8, 12.2, 12.4], "r²SCAN+rVV10": [0.35, 0.35, 10.9, 11.4, 11.7], "optB88-vdW": [0.2, 0.2, 12.5, 12.7, 12.9], "RPBE": [0.0, 0.0, 13.0, 13.1, 13.1], "log10_prefactor": 14.4}, {"step": "Ni* → Ni(s)", "reaction_energy_eV": {"rev-vdW-DF2": -1.17, "r²SCAN+rVV10": -1.26, "optB88-vdW": -1.11, "RPBE": -1.05}}]}, {"dose": "NH3", "sum": "4 NH3(g) + 2 C2* → 4 HCN(g) + 4 H2(g)", "steps": [{"step": "NH3(g) → NH3*", "times": "4", "rev-vdW-DF2": [-0.98, 0.0, 5.3, 5.2, 5.2], "r²SCAN+rVV10": [-1.05, 0.0, 5.3, 5.2, 5.2], "optB88-vdW": [-0.99, 0.0, 5.3, 5.2, 5.2], "RPBE": [-0.47, 0.0, 5.3, 5.2, 5.2]}, {"step": "NH3* + N* → NH2* + NH*", "times": "4", "rev-vdW-DF2": [-0.27, 0.93, 3.7, 5.1, 6.2], "r²SCAN+rVV10": [-0.42, 0.9, 4.0, 5.3, 6.3], "optB88-vdW": [-0.25, 0.94, 3.6, 5.1, 6.1], "RPBE": [-0.13, 0.98, 3.1, 4.7, 5.7], "bonds_at_the_saddle": "N–H 1.16 Å, N–H 1.55 Å", "log10_prefactor": 13.3}, {"step": "NH2* → NH* + H*", "times": "4", "rev-vdW-DF2": [-0.38, 0.74, 7.2, 8.2, 9.0], "r²SCAN+rVV10": [-0.31, 0.8, 6.5, 7.7, 8.5], "optB88-vdW": [-0.32, 0.82, 6.3, 7.5, 8.3], "RPBE": [-0.23, 0.87, 5.7, 7.0, 8.0], "bonds_at_the_saddle": "N–H 1.36 Å", "log10_prefactor": 14.7}, {"step": "NH* → H* + N*", "times": "8", "rev-vdW-DF2": [0.29, 1.37, 0.8, 3.1, 4.7], "r²SCAN+rVV10": [0.36, 1.47, -0.3, 2.2, 3.9], "optB88-vdW": [0.32, 1.43, 0.2, 2.6, 4.3], "RPBE": [0.35, 1.4, 0.5, 2.8, 4.4], "bonds_at_the_saddle": "N–H 1.39 Å", "log10_prefactor": 15.1}, {"step": "C2* + H* → CHC*", "times": "2", "rev-vdW-DF2": [-0.51, 0.79, 5.5, 6.9, 7.9], "r²SCAN+rVV10": [-0.42, 0.86, 4.7, 6.3, 7.4], "optB88-vdW": [-0.53, 0.82, 5.1, 6.6, 7.6], "RPBE": [-0.57, 0.78, 5.6, 7.0, 7.9], "bonds_at_the_saddle": "C–H 1.46 Å", "log10_prefactor": 13.8}, {"step": "CHC* + H* → C2H2*", "times": "2", "rev-vdW-DF2": [-0.31, 0.82, 5.1, 6.6, 7.7], "r²SCAN+rVV10": [-0.29, 0.84, 4.9, 6.5, 7.6], "optB88-vdW": [-0.34, 0.83, 4.9, 6.5, 7.6], "RPBE": [-0.39, 0.85, 4.8, 6.3, 7.5], "bonds_at_the_saddle": "C–H 1.77 Å", "log10_prefactor": 13.8}, {"step": "C2H2* → 2 CH*", "times": "2", "rev-vdW-DF2": [0.32, 1.07, 2.0, 4.0, 5.3], "r²SCAN+rVV10": [0.52, 1.18, 0.8, 2.9, 4.4], "optB88-vdW": [0.28, 1.07, 2.0, 4.0, 5.3], "RPBE": [0.31, 1.09, 1.8, 3.8, 5.2], "bonds_at_the_saddle": "C–C 1.90 Å", "log10_prefactor": 13.3}, {"step": "CH* + N* → HCN*", "times": "4", "rev-vdW-DF2": [-0.06, 1.17, 0.8, 3.0, 4.5], "r²SCAN+rVV10": [-0.3, 1.12, 1.3, 3.4, 4.9], "optB88-vdW": [-0.04, 1.19, 0.6, 2.8, 4.4], "RPBE": [-0.07, 1.19, 0.6, 2.9, 4.4], "bonds_at_the_saddle": "C–N 1.84 Å", "log10_prefactor": 13.3}, {"step": "HCN* → HCN(g)", "times": "4", "values": "as above"}, {"step": "2 H* → H2*, with no saddle by assumption", "times": "4", "values": "as above"}, {"step": "H2* → H2(g)", "times": "4", "values": "as above"}]}]}, "competing_reactions": {"fastest_steps_of_each_reactant_and_ligand": {"Ni(Me-amd)2*": [{"step": "Ni(Me-amd)2* → Ni(CH3NC(CH3)NCH2)(Me-amd)* + H*", "values": "as above"}, {"step": "Ni(Me-amd)2* → Ni(Me-amd)* + Me-amd*", "rev-vdW-DF2": [0.27, 0.94, 5.5, 7.3, 8.5], "r²SCAN+rVV10": [0.03, 0.78, 7.2, 8.7, 9.7], "optB88-vdW": [0.16, 0.85, 6.5, 8.1, 9.2], "RPBE": [-0.67, 0.32, 12.1, 12.7, 13.1], "bonds_at_the_saddle": "Ni–N 2.97 Å", "log10_prefactor": 15.6}, {"step": "Ni(Me-amd)2* + H* → Ni(Me-amd)* + HMe-amd*", "note": "Its top is the highest of several saddles.", "rev-vdW-DF2": [0.55, 1.54, -0.5, 2.4, 4.4], "r²SCAN+rVV10": [0.49, 1.59, -1.0, 2.0, 4.0], "optB88-vdW": [0.45, 1.5, -0.1, 2.7, 4.7], "RPBE": [-0.2, 1.07, 4.5, 6.5, 7.9], "bonds_at_the_saddle": "Ni–N 1.96 Å, N–H 1.43 Å", "log10_prefactor": 15.9}, {"step": "Ni(Me-amd)2* → Ni(Me-amd)2(g)", "rev-vdW-DF2": [3.37, 3.37, -11.2, -5.0, -0.6], "r²SCAN+rVV10": [3.81, 3.81, -15.9, -8.9, -4.0], "optB88-vdW": [3.37, 3.37, -11.2, -5.0, -0.7], "RPBE": [-0.29, 0.0, 13.0, 13.1, 13.1], "log10_prefactor": 24.6}], "NH3*": [{"step": "NH3* → NH3(g)", "rev-vdW-DF2": [0.98, 0.98, 5.8, 7.3, 8.4], "r²SCAN+rVV10": [1.05, 1.05, 5.0, 6.7, 7.9], "optB88-vdW": [0.99, 0.99, 5.7, 7.3, 8.4], "RPBE": [0.47, 0.47, 11.1, 11.8, 12.2], "log10_prefactor": 15.9}, {"step": "NH3* + N* → NH2* + NH*", "values": "as above"}, {"step": "Me-amd* + NH3* → HMe-amd* + NH2*", "rev-vdW-DF2": [0.3, 0.81, 3.6, 4.8, 5.6], "r²SCAN+rVV10": [0.4, 0.98, 1.8, 3.3, 4.3], "optB88-vdW": [0.36, 0.85, 3.2, 4.4, 5.3], "RPBE": [0.68, 1.19, -0.5, 1.4, 2.7], "bonds_at_the_saddle": "N–H 1.45 Å, N–H 1.19 Å", "log10_prefactor": 11.9}, {"step": "NH3* → NH2* + H*", "rev-vdW-DF2": [0.02, 1.26, 0.5, 2.5, 4.0], "r²SCAN+rVV10": [-0.06, 1.28, 0.3, 2.4, 3.9], "optB88-vdW": [0.07, 1.32, -0.2, 2.0, 3.5], "RPBE": [0.22, 1.45, -1.5, 0.9, 2.6], "bonds_at_the_saddle": "N–H 1.50 Å", "log10_prefactor": 13.6}], "Me-amd*": [{"step": "Me-amd* → CH3NC(CH3)NCH2* + H*", "values": "as above"}, {"step": "Me-amd* + NH3* → HMe-amd* + NH2*", "values": "as above"}]}, "the_precursor_alone": {"about": "One dose and purge of the precursor on the clean face at 400 °C, in rev-vdW-DF2's simulation.", "gases_given_off_less_taken_up_per_nm2": {"H2(g)": 17, "HCN(g)": 9.5, "Ni(Me-amd)2(g)": -2.4, "C2H2(g)": 0.02}, "left_on_each_nm2": {"C2*": 4.7, "C*": 0.093}, "one_of_its_routes": "Ni(Me-amd)2(g) → Ni(s) + 4 HCN(g) + 7 H2(g) + 2 C2*", "steps": [{"step": "Ni(Me-amd)2(g) → Ni(Me-amd)2*", "values": "as above"}, {"step": "Ni(Me-amd)2* → Ni(CH3NC(CH3)NCH2)(Me-amd)* + H*", "values": "as above"}, {"step": "Ni(CH3NC(CH3)NCH2)(Me-amd)* → Ni(Me-amd)* + CH3NC(CH3)NCH2*", "values": "as above"}, {"step": "Ni(Me-amd)* → Ni* + Me-amd*", "values": "as above"}, {"step": "Me-amd* → CH3NC(CH3)NCH2* + H*", "values": "as above"}, {"step": "CH3NC(CH3)NCH2* → CH3NC(CH3)NCH* + H*", "times": "2", "values": "as above"}, {"step": "CH3NC(CH3)NCH* → CH3NC(CH3)NC* + H*", "times": "2", "values": "as above"}, {"step": "CH3NC(CH3)NC* → CH2NC(CH3)NC* + H*", "times": "2", "values": "as above"}, {"step": "CH2NC(CH3)NC* → CHNC(CH3)NC* + H*", "times": "2", "values": "as above"}, {"step": "CHNC(CH3)NC* → CNC(CH3)NC* + H*", "times": "2", "values": "as above"}, {"step": "CNC(CH3)NC* → CNC(CH2)NC* + H*", "times": "2", "values": "as above"}, {"step": "CNC(CH2)NC* → CH2CNC* + CN*", "times": "2", "values": "as above"}, {"step": "CH2CNC* → CH2C* + CN*", "times": "2", "values": "as above"}, {"step": "CH2C* → CHC* + H*", "times": "2", "values": "as above"}, {"step": "CHC* → C2* + H*", "times": "2", "values": "as above"}, {"step": "CN* + H* → HCN*", "times": "4", "values": "as above"}, {"step": "HCN* → HCN(g)", "times": "4", "values": "as above"}, {"step": "2 H* → H2*, with no saddle by assumption", "times": "7", "values": "as above"}, {"step": "H2* → H2(g)", "times": "7", "values": "as above"}, {"step": "Ni* → Ni(s)", "values": "as above"}]}, "by_thermodynamics": {"about": "Each reactant's most favourable overall reaction by itself or with the film, whatever its rate, among the calculated solids and this network's gases, by rev-vdW-DF2's free energy at 300 °C.", "Ni(Me-amd)2": {"reaction": "Ni(Me-amd)2(g) → Ni(s) + 7/2 C(s) + 2 N2(g) + 9/2 CH4(g)", "electronic energy, and free energy at 200, 300 and 400 °C with each gas at 1 bar, in eV": {"rev-vdW-DF2": [-3.62, -7.42, -8.11, -8.79], "r²SCAN+rVV10": [-3.66, -7.45, -8.15, -8.83], "optB88-vdW": [-3.75, -7.54, -8.24, -8.92], "RPBE": [-4.39, -8.19, -8.88, -9.56]}, "agreement": "The functionals agree on the sign at 300 °C, where they differ by up to 0.77 eV, or 9% of its mean size."}, "NH3": {"reaction": "NH3(g) → 3/2 H2(g) + 1/2 N2(g)", "electronic energy, and free energy at 200, 300 and 400 °C with each gas at 1 bar, in eV": {"rev-vdW-DF2": [0.84, -0.01, -0.12, -0.24], "r²SCAN+rVV10": [0.99, 0.14, 0.03, -0.09], "optB88-vdW": [0.77, -0.08, -0.19, -0.31], "RPBE": [0.8, -0.05, -0.16, -0.28]}, "agreement": "The functionals disagree on the sign at 300 °C, where they differ by up to 0.22 eV, or 176% of its mean size."}}, "decomposition_in_the_gas": {"method": "Single points in Gaussian bases in our DFT code, on PBE0-D3(BJ) structures, for the single steps that a search with the learned potential OrbMol-v2 found likeliest. Saddles have transition-state theory's rates, and bonds that break without one a ceiling, from rejoining at every collision. The rates are for 10 Pa of the vapour in 100 Pa of N2, and are forward ones alone, so less is lost where the products rejoin. Surfaces, chains and routes of several steps aren't counted, and can be far faster. Against 5 measured rates of silanes' and aluminium alkyls' eliminations at high pressure, the rates were off by a mean factor of 18.1 in ωB97M-V, 19.8 in PBE0-D3(BJ) and 86.0 in r²SCAN-D4. As free-energy barriers, in ωB97M-V, 8 differences between them of over 0.2 eV (0.68 on average) were 29% off, and 100% had the right sign. So ωB97M-V missed our pass mark (tenfold, with differences under 50% off and 85% right in sign). No transition metal's rate was checked, nor the slowing at low pressure. These rates aren't in the simulation.", "Ni(Me-amd)2": {"fastest_at_400_°C": "Ni(Me-amd)2 → NiH(Me-amd) + CH3NC(CH3)NCH2", "doubts": ["Some of these results are doubtful; see the notes after them."], "log10 of a ceiling on the calculated channels' forward rate per second at 200, 300 and 400 °C": {"ωB97M-V": [-7.4, -2.3, 1.3], "PBE0-D3(BJ)": [-8.8, -3.4, 0.4], "r²SCAN-D4": [-7.5, -3.5, -0.3], "ωB97M(2)": [-10.5, -4.7, -1.8], "CCSD(T)": [-9.3, -5.1, -1.8]}, "notes_on_the_results": {"doubts": ["The fastest channel, Ni(Me-amd)2 → NiH(Me-amd) + CH3NC(CH3)NCH2, needs a change of spin, so its real rate may be lower by many powers of ten.", "ωB97M-V's energy of Ni(Me-amd)2 → NiH(Me-amd) + CH3NC(CH3)NCH2 is 43 kJ/mol below CCSD(T)'s 326 (both electronic), so the main value is unsure.", "The energy of Ni(Me-amd)2 → NiH(Me-amd) + CH3NC(CH3)NCH2 by ωB97M(2) lies 43 kJ/mol outside the other functionals' 283 to 305 (all electronic). Either side may be wrong."]}}, "NH3": {"fastest_at_400_°C": "NH3 → NH2 + H", "log10 of a ceiling on the calculated channels' forward rate per second at 200, 300 and 400 °C": {"ωB97M-V": [-38.2, -29.6, -23.6], "PBE0-D3(BJ)": [-36.8, -28.6, -22.7], "r²SCAN-D4": [-36.3, -28.1, -22.3], "ωB97M(2)": [-38.4, -29.8, -23.8], "CCSD(T)": [-37.9, -29.4, -23.5]}}}}, "simulated_growth": {"about": "Simulated every 25 °C. Growth is the metal's atoms a nm² in the last cycle, and counts from 0.15. It's unlimited, as in chemical vapour deposition, if it's over 30 or if a dose of the precursor by itself still deposits over a quarter as much after 200 to 1,900 s of it, on the shared steps, which lack any traps or routes that this cycle's add. That deposit may then still be changing, by tenfold or more. What one reactant deposits otherwise is named at about that share, and etching is a net loss of the metal. Such rates assume an endless supply of gas. Self-limited growth needn't be saturated, since the cycle may clear the residues that stop a reactant by itself. A window is where growth is self-limited, the metal's share of the deposit is within 9 at.% of the film's, the precursor doesn't go on depositing with its residues, and no foreign solid is named. One is named only if it's favoured at the end of every dose (in unlimited growth, of the precursor's), among the elements and the incomplete set of compounds, nearly all binary, that were calculated. The face also has to hold over one atom a nm² of each of its foreign elements, even if only in whole ligands, so a solid may be favoured within a window too. Of several, the one that gains most for each of its atoms is named, though another may be more stable. All four functionals put every checked deposition from a halide, a carbonyl or RuO4 too far uphill, by about half of its enthalpy's mean size, so a lack of growth, or etching, may be false even where they agree.", "doubt": "The precursor's carbon has no sink in the model's main runs, so any that stays shuts the face, and limits the growth by assumption. A lack of deposition by the precursor alone, or a window's upper end, is therefore no sign that it's stable. In the other limit, if its carbon can also become graphite with no barrier, which may be too easy, the precursor alone first goes on depositing at 300 °C in rev-vdW-DF2. Only bare C atoms and chains become graphite, so any other fragments can jam the face, and delay that by over 100 K. Near or below the simulated amounts of N*, DFT's layers rebuild the face or react, so their saturation is unsure, and a real face may go on reacting.", "rev-vdW-DF2": {"outcomes": {"50 °C": "no growth of Ni", "75 to 250 °C": "no growth of Ni, with solid C favoured", "275 to 325 °C": "self-limited growth, with solid C favoured", "350 to 650 °C": "self-limited growth"}, "°C": [100, 150, 200, 250, 300, 350, 400], "Ni in a cycle": [0, 0, 0, 0.025, 1.1, 2.1, 3.0], "Ni from the precursor alone, with no sink for its carbon": [0, 0, 0, 0, 0, 0, 0], "Ni from the precursor alone, if its residues can form solids, and its carbon graphite, with no barrier": [0, 0, 0, 0.014, 0.46, 2.5, 13], "C left in broken ligands by its first dose": [12, 12, 12, 12, 11, 7.5, 9.5], "at_250_°C_where_the_cycles_give_no_growth": {"left_on_each_nm2": {"N*": 8.7, "CNC(CH3)NC*": 2.9}, "most_limiting_step": "CNC(CH2)NC* → CH2CNC* + CN*, in the dose and purge of NH3. Its barrier on the bare face is 1.44 eV. Made ten times faster both ways, it raises the growth a few cycles later from 0.025 to 0.094, the most of 31 tried that pile up no residue. Over the last 20 of 200 more cycles the mean growth is 0.094 with that haste, and 0.025 without."}}, "r²SCAN+rVV10": {"outcomes": {"50 to 75 °C": "no growth of Ni, with solid Ni3N (which is unstable to its elements at 300 °C, and so stands for an impure film) favoured", "100 to 275 °C": "no growth of Ni, with solid C favoured", "300 to 325 °C": "self-limited growth, with solid C favoured", "350 to 650 °C": "self-limited growth"}, "°C": [100, 150, 200, 250, 300, 350, 400], "Ni in a cycle": [0, 0, 0, 0.0094, 0.49, 1.8, 2.9], "Ni from the precursor alone, with no sink for its carbon": [0, 0, 0, 0, 0, 0, 0], "Ni from the precursor alone, if its residues can form solids, and its carbon graphite, with no barrier": [0, 0, 0, 0.0083, 0.18, 1.8, 8.4], "C left in broken ligands by its first dose": [15, 15, 15, 14, 12, 9.0, 9.4], "at_275_°C_where_the_cycles_give_no_growth": {"left_on_each_nm2": {"N*": 8.8, "CNC(CH3)NC*": 3.4, "NH*": 0.23}, "most_limiting_step": "CNC(CH3)NC* → CNC(CH2)NC* + H*, in the dose and purge of NH3. Its barrier on the bare face is 1.79 eV. Made ten times faster both ways, it raises the growth a few cycles later from 0.082 to 0.2, the most of 27 tried that pile up no residue. Over the last 20 of 200 more cycles the mean growth is 0.2 with that haste, and 0.082 without."}}, "optB88-vdW": {"outcomes": {"50 °C": "no growth of Ni", "75 to 250 °C": "no growth of Ni, with solid C favoured", "275 to 300 °C": "self-limited growth, with solid C favoured", "325 to 650 °C": "self-limited growth"}, "°C": [100, 150, 200, 250, 300, 350, 400], "Ni in a cycle": [0, 0, 0, 0.015, 0.88, 1.9, 3.1], "Ni from the precursor alone, with no sink for its carbon": [0, 0, 0, 0, 0.017, 0, 0], "Ni from the precursor alone, if its residues can form solids, and its carbon graphite, with no barrier": [0, 0, 0, 0.0057, 0.35, 2.0, 8.5], "C left in broken ligands by its first dose": [12, 12, 12, 12, 11, 7.1, 9.4], "at_250_°C_where_the_cycles_give_no_growth": {"left_on_each_nm2": {"N*": 9.2, "CNC(CH3)NC*": 2.9, "CNC(CH2)NC*": 0.12}, "most_limiting_step": "CNC(CH2)NC* → CH2CNC* + CN*, in the dose and purge of NH3. Its barrier on the bare face is 1.50 eV. Made ten times faster both ways, it raises the growth a few cycles later from 0.015 to 0.068, the most of 30 tried that pile up no residue. Over the last 20 of 200 more cycles the mean growth is 0.068 with that haste, and 0.015 without."}}, "RPBE": {"outcomes": {"50 to 650 °C": "no growth of Ni"}, "°C": [100, 150, 200, 250, 300, 350, 400], "Ni in a cycle": [0, 0, 0, 0, 0, 0, 0], "Ni from the precursor alone, with no sink for its carbon": [0, 0, 0, 0, 0, 0, 0], "Ni from the precursor alone, if its residues can form solids, and its carbon graphite, with no barrier": [0, 0, 0, 0, 0, 0, 0], "C left in broken ligands by its first dose": [0, 0, 0, 0, 0, 0, 0], "at_400_°C_where_the_cycles_give_no_growth": {"left_on_each_nm2": {"N*": 0.56}}}, "rev-vdW-DF2, if every adsorbate crowds every other": {"50 °C": "no growth of Ni", "75 to 275 °C": "no growth of Ni, with solid C favoured", "300 to 325 °C": "self-limited growth, with solid C favoured", "350 to 650 °C": "self-limited growth"}}, "one_simulated_cycle": {"about": "Cycle 3 of rev-vdW-DF2's simulation at 375 °C, on each nm². Only the largest amounts are given.", "doses": [{"dose": "Ni(Me-amd)2", "gases_given_off_less_taken_up": {"H2(g)": 18, "HCN(g)": 15, "Ni(Me-amd)2(g)": -2.9, "N2(g)": 0.04, "C2H2(g)": 0.011}, "left_after_its_purge": {"C2*": 3.8, "C*": 0.12}}, {"dose": "NH3", "gases_given_off_less_taken_up": {"H2(g)": 270, "NH3(g)": -180, "N2(g)": 85, "HCN(g)": 7.8}, "left_after_its_purge": {"N*": 3.9}}]}, "simulated_window_up_to_400_°C": {"rev-vdW-DF2": "350 to 400 °C", "r²SCAN+rVV10": "350 to 400 °C", "optB88-vdW": "325 to 400 °C", "RPBE": "none", "agreement": "The functionals disagree on whether there is one.", "rev-vdW-DF2, if every adsorbate crowds every other": "350 to 400 °C", "what the precursor's own deposition leaves of each window if its carbon can also become graphite with no barrier": {"rev-vdW-DF2": "none", "r²SCAN+rVV10": "none", "optB88-vdW": "none"}, "caveat": "Within rev-vdW-DF2's window, a long dose of the precursor by itself favours solid C. It might go on decomposing on that solid, which the model can't show, so a real window may end far lower.", "solids_within_a_cycle": "At 375 °C rev-vdW-DF2 favours solid C after Ni(Me-amd)2, by 0.99 eV an atom; and Ni3N (which is unstable to its elements at 300 °C, and so stands for an impure film) after NH3, by 0.04 eV an atom. The model keeps such atoms on top, for another dose to remove, so a real film may be less pure, or that solid.", "self-limited growth, without the window's other conditions": {"rev-vdW-DF2": "275 to 400 °C", "r²SCAN+rVV10": "300 to 400 °C", "optB88-vdW": "275 to 400 °C", "RPBE": "none"}}}